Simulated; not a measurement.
{"material": "amorphous B₁O₀.₉₁N₀.₃₉ on 4H-SiC", "family": "amorphous insulators on GaN and silicon carbide", "design": {"channel": "4H-SiC", "host": "B", "guest": null, "share": 0.4, "nitrogen": 0.3}, "what": "one periodic stack of amorphous B₁O₀.₉₁N₀.₃₉ and 4H-SiC(0001), with two interfaces", "formula": "B58C120H24N26O60Si120", "method": "Quenched from the melt with the learned potential PET-MAD, and partly relaxed in r²SCAN with the channel's inner planes held. The barriers use this stack's line-up, HSE06 edges for the channel, and dielectric-dependent PBE0 edges for the vibrating glass. The channel is two mirrored halves, whose backs are capped with hydrogen and face each other across a gap.", "check_against_measurements": {"summary": "Barriers for holes were compared with 18 photoemission values from three groups, mostly of simple oxides on GaN. A change of insulator within one group's values was 0.63 eV off, against 1.03 eV for predicting no change, but among the metal oxides alone it was hardly better than predicting no change. Barriers for electrons failed the same check (1.6 eV off, no better than no change), and oxynitrides, the interface's own dipole and the other properties are unchecked.", "properties": {"barrier for holes": {"bar": "missed, with an error in a change of 0.63 eV, where 0.5 was allowed and predicting no change gives 1.03", "least_change_taken_as_resolved": "0.65 eV"}}, "failed": {"barrier for electrons": "an error in a change of 1.63 eV, against a bar of 0.50 and 1.60 for predicting no change"}}, "known_limit": "Against 12 measured cases on GaN and SiC, ten of this method's conduction edges were within about 0.8 eV, as often high as low. MgO's was about 3 eV too low, and that of an oxide of Al and Ti 1.5 eV too high. So a change in the barrier for electrons between insulators was no better than predicting none.", "caveats": ["By our own rule, a cell is partly crystallised if its cations' strongest Bragg peak is over half a perfect crystal's. Glassy ones have 0.15 to 0.4 of it, and some lie between.", "The hybrid's gaps of these glasses can miss those of real films by about 2 eV either way. Silica's is 9.9 eV against a measured 8.9 (Afanas'ev and Stesmans, 2000), and MgO's barriers on GaN are 2.3 eV for holes and 0.1 for electrons, against a measured 1.2 and 2.8 (Supardan and colleagues, 2019)."], "quench_ps": 13.8, "partly_crystallised": false, "strongest_bragg_peak_of_the_cations": 0.15, "barriers_ev": {"electrons": 3.456, "holes": 1.518}, "r2scan_gap_at_one_k_point_ev": 2.504, "largest_force_left_ev_angstrom": 0.077, "structure_from_learned_potential": {"lattice_angstrom": [[9.228, 5.328, 0.0], [-9.228, 5.328, 0.0], [0.0, 0.0, 47.061]], "sites_fractional": [["Si", 0.9906, 0.5111, 0.5843], ["Si", 0.1676, 0.8433, 0.5819], ["Si", 0.0011, 0.0067, 0.5809], ["Si", 0.1608, 0.331, 0.5813], ["Si", 0.3305, 0.6709, 0.5822], ["Si", 0.3329, 0.1659, 0.581], ["Si", 0.4926, 0.4989, 0.5826], ["Si", 0.6703, 0.8312, 0.5817], ["Si", 0.4998, 0.0003, 0.5806], ["Si", 0.6541, 0.3307, 0.5823], ["Si", 0.8271, 0.6683, 0.5821], ["Si", 0.8287, 0.1694, 0.5827], ["C", 0.1627, 0.6714, 0.5704], ["C", 0.3342, 0.0012, 0.5675], ["C", 0.1674, 0.1687, 0.5677], ["C", 0.3275, 0.5012, 0.5698], ["C", 0.5017, 0.8333, 0.5693], ["C", 0.494, 0.3348, 0.5684], ["C", 0.661, 0.6632, 0.5683], ["C", 0.8322, 0.0039, 0.5691], ["C", 0.6644, 0.1696, 0.5688], ["C", 0.8236, 0.4992, 0.5695], ["C", 0.997, 0.8361, 0.5692], ["C", 0.9956, 0.3401, 0.5708], ["Si", 0.1656, 0.6672, 0.5293], ["Si", 0.3334, 1.0, 0.5281], ["Si", 0.1671, 0.1669, 0.5282], ["Si", 0.3325, 0.5002, 0.529], ["Si", 0.5005, 0.8331, 0.5288], ["Si", 0.4991, 0.3339, 0.5285], ["Si", 0.6655, 0.6655, 0.5285], ["Si", 0.833, 0.0008, 0.5287], ["Si", 0.6667, 0.1675, 0.5287], ["Si", 0.8313, 0.4994, 0.5291], ["Si", 0.9995, 0.8338, 0.5288], ["Si", 0.9989, 0.3351, 0.5295], ["C", 0.1667, 0.5, 0.5156], ["C", 0.3333, 0.8333, 0.5156], ["C", 0.1667, 1.0, 0.5156], ["C", 0.3333, 0.3333, 0.5156], ["C", 0.5, 0.6667, 0.5156], ["C", 0.5, 0.1667, 0.5156], ["C", 0.6667, 0.5, 0.5156], ["C", 0.8333, 0.8333, 0.5156], ["C", 0.6667, 1.0, 0.5156], ["C", 0.8333, 0.3333, 0.5156], ["C", 0.0, 0.6667, 0.5156], ["C", 0.0, 0.1667, 0.5156], ["Si", 0.1667, 0.5, 0.4753], ["Si", 0.3333, 0.8333, 0.4753], ["Si", 0.1667, 1.0, 0.4753], ["Si", 0.3333, 0.3333, 0.4753], ["Si", 0.5, 0.6667, 0.4753], ["Si", 0.5, 0.1667, 0.4753], ["Si", 0.6667, 0.5, 0.4753], ["Si", 0.8333, 0.8333, 0.4753], ["Si", 0.6667, 1.0, 0.4753], ["Si", 0.8333, 0.3333, 0.4753], ["Si", 0.0, 0.6667, 0.4753], ["Si", 0.0, 0.1667, 0.4753], ["C", 0.1667, 0.6667, 0.4619], ["C", 0.3333, 0.0, 0.4619], ["C", 0.1667, 0.1667, 0.4619], ["C", 0.3333, 0.5, 0.4619], ["C", 0.5, 0.8333, 0.4619], ["C", 0.5, 0.3333, 0.4619], ["C", 0.6667, 0.6667, 0.4619], ["C", 0.8333, 0.0, 0.4619], ["C", 0.6667, 0.1667, 0.4619], ["C", 0.8333, 0.5, 0.4619], ["C", 0.0, 0.8333, 0.4619], ["C", 0.0, 0.3333, 0.4619], ["Si", 0.1667, 0.6667, 0.4218], ["Si", 0.3333, 0.0, 0.4218], ["Si", 0.1667, 0.1667, 0.4218], ["Si", 0.3333, 0.5, 0.4218], ["Si", 0.5, 0.8333, 0.4218], ["Si", 0.5, 0.3333, 0.4218], ["Si", 0.6667, 0.6667, 0.4218], ["Si", 0.8333, 0.0, 0.4218], ["Si", 0.6667, 0.1667, 0.4218], ["Si", 0.8333, 0.5, 0.4218], ["Si", 0.0, 0.8333, 0.4218], ["Si", 0.0, 0.3333, 0.4218], ["C", 1.0, 0.5, 0.4085], ["C", 0.1667, 0.8333, 0.4085], ["C", 0.0, 0.0, 0.4085], ["C", 0.1667, 0.3333, 0.4085], ["C", 0.3333, 0.6667, 0.4085], ["C", 0.3333, 0.1667, 0.4085], ["C", 0.5, 0.5, 0.4085], ["C", 0.6667, 0.8333, 0.4085], ["C", 0.5, 1.0, 0.4085], ["C", 0.6667, 0.3333, 0.4085], ["C", 0.8333, 0.6667, 0.4085], ["C", 0.8333, 0.1667, 0.4085], ["Si", 1.0, 0.5, 0.3683], ["Si", 0.1667, 0.8333, 0.3683], ["Si", 0.0, 0.0, 0.3683], ["Si", 0.1667, 0.3333, 0.3683], ["Si", 0.3333, 0.6667, 0.3683], ["Si", 0.3333, 0.1667, 0.3683], ["Si", 0.5, 0.5, 0.3683], ["Si", 0.6667, 0.8333, 0.3683], ["Si", 0.5, 1.0, 0.3683], ["Si", 0.6667, 0.3333, 0.3683], ["Si", 0.8333, 0.6667, 0.3683], ["Si", 0.8333, 0.1667, 0.3683], ["C", 0.1667, 0.6667, 0.3549], ["C", 0.3333, 0.0, 0.3549], ["C", 0.1667, 0.1667, 0.3549], ["C", 0.3333, 0.5, 0.3549], ["C", 0.5, 0.8333, 0.3549], ["C", 0.5, 0.3333, 0.3549], ["C", 0.6667, 0.6667, 0.3549], ["C", 0.8333, 0.0, 0.3549], ["C", 0.6667, 0.1667, 0.3549], ["C", 0.8333, 0.5, 0.3549], ["C", 0.0, 0.8333, 0.3549], ["C", 0.0, 0.3333, 0.3549], ["H", 0.1667, 0.6667, 0.3322], ["H", 0.3333, 0.0, 0.3322], ["H", 0.1667, 0.1667, 0.3322], ["H", 0.3333, 0.5, 0.3322], ["H", 0.5, 0.8333, 0.3322], ["H", 0.5, 0.3333, 0.3322], ["H", 0.6667, 0.6667, 0.3322], ["H", 0.8333, 0.0, 0.3322], ["H", 0.6667, 0.1667, 0.3322], ["H", 0.8333, 0.5, 0.3322], ["H", 0.0, 0.8333, 0.3322], ["H", 0.0, 0.3333, 0.3322], ["Si", 0.0071, 0.4992, 0.9997], ["Si", 0.1582, 0.8222, 0.9995], ["Si", 0.007, 0.0116, 0.9985], ["Si", 0.1606, 0.3333, 0.9995], ["Si", 0.3363, 0.6771, 0.0016], ["Si", 0.337, 0.1692, 0.0006], ["Si", 0.5001, 0.5066, 0.0003], ["Si", 0.6653, 0.8299, 0.0021], ["Si", 0.5022, 0.999, 0.0016], ["Si", 0.6652, 0.3359, 0.0003], ["Si", 0.8339, 0.6737, 0.9989], ["Si", 0.8247, 0.164, 0.0011], ["C", 0.1662, 0.6656, 0.0147], ["C", 0.3294, 0.9947, 0.0119], ["C", 0.1708, 0.1723, 0.0131], ["C", 0.3301, 0.503, 0.0119], ["C", 0.5033, 0.8355, 0.0156], ["C", 0.5013, 0.3389, 0.0134], ["C", 0.6678, 0.6661, 0.0144], ["C", 0.8344, 0.0005, 0.0122], ["C", 0.6632, 0.1693, 0.0143], ["C", 0.8372, 0.5043, 0.0107], ["C", 0.0006, 0.8394, 0.0118], ["C", 0.9947, 0.3301, 0.0135], ["Si", 0.1666, 0.6665, 0.0542], ["Si", 0.332, 0.9983, 0.0531], ["Si", 0.1674, 0.1677, 0.0534], ["Si", 0.3325, 0.5002, 0.0531], ["Si", 0.5005, 0.8336, 0.0547], ["Si", 0.5003, 0.3347, 0.0536], ["Si", 0.6671, 0.6662, 0.0541], ["Si", 0.834, 0.0001, 0.0533], ["Si", 0.666, 0.1673, 0.0541], ["Si", 0.8341, 0.501, 0.0527], ["Si", 0.0001, 0.8349, 0.053], ["Si", 0.9991, 0.333, 0.0537], ["C", 0.1667, 0.5, 0.0668], ["C", 0.3333, 0.8333, 0.0668], ["C", 0.1667, 1.0, 0.0668], ["C", 0.3333, 0.3333, 0.0668], ["C", 0.5, 0.6667, 0.0668], ["C", 0.5, 0.1667, 0.0668], ["C", 0.6667, 0.5, 0.0668], ["C", 0.8333, 0.8333, 0.0668], ["C", 0.6667, 1.0, 0.0668], ["C", 0.8333, 0.3333, 0.0668], ["C", 0.0, 0.6667, 0.0668], ["C", 0.0, 0.1667, 0.0668], ["Si", 0.1667, 0.5, 0.107], ["Si", 0.3333, 0.8333, 0.107], ["Si", 0.1667, 1.0, 0.107], ["Si", 0.3333, 0.3333, 0.107], ["Si", 0.5, 0.6667, 0.107], ["Si", 0.5, 0.1667, 0.107], ["Si", 0.6667, 0.5, 0.107], ["Si", 0.8333, 0.8333, 0.107], ["Si", 0.6667, 1.0, 0.107], ["Si", 0.8333, 0.3333, 0.107], ["Si", 0.0, 0.6667, 0.107], ["Si", 0.0, 0.1667, 0.107], ["C", 0.1667, 0.6667, 0.1204], ["C", 0.3333, 0.0, 0.1204], ["C", 0.1667, 0.1667, 0.1204], ["C", 0.3333, 0.5, 0.1204], ["C", 0.5, 0.8333, 0.1204], ["C", 0.5, 0.3333, 0.1204], ["C", 0.6667, 0.6667, 0.1204], ["C", 0.8333, 0.0, 0.1204], ["C", 0.6667, 0.1667, 0.1204], ["C", 0.8333, 0.5, 0.1204], ["C", 0.0, 0.8333, 0.1204], ["C", 0.0, 0.3333, 0.1204], ["Si", 0.1667, 0.6667, 0.1605], ["Si", 0.3333, 0.0, 0.1605], ["Si", 0.1667, 0.1667, 0.1605], ["Si", 0.3333, 0.5, 0.1605], ["Si", 0.5, 0.8333, 0.1605], ["Si", 0.5, 0.3333, 0.1605], ["Si", 0.6667, 0.6667, 0.1605], ["Si", 0.8333, 0.0, 0.1605], ["Si", 0.6667, 0.1667, 0.1605], ["Si", 0.8333, 0.5, 0.1605], ["Si", 0.0, 0.8333, 0.1605], ["Si", 0.0, 0.3333, 0.1605], ["C", 1.0, 0.5, 0.1738], ["C", 0.1667, 0.8333, 0.1738], ["C", 0.0, 0.0, 0.1738], ["C", 0.1667, 0.3333, 0.1738], ["C", 0.3333, 0.6667, 0.1738], ["C", 0.3333, 0.1667, 0.1738], ["C", 0.5, 0.5, 0.1738], ["C", 0.6667, 0.8333, 0.1738], ["C", 0.5, 1.0, 0.1738], ["C", 0.6667, 0.3333, 0.1738], ["C", 0.8333, 0.6667, 0.1738], ["C", 0.8333, 0.1667, 0.1738], ["Si", 1.0, 0.5, 0.214], ["Si", 0.1667, 0.8333, 0.214], ["Si", 0.0, 0.0, 0.214], ["Si", 0.1667, 0.3333, 0.214], ["Si", 0.3333, 0.6667, 0.214], ["Si", 0.3333, 0.1667, 0.214], ["Si", 0.5, 0.5, 0.214], ["Si", 0.6667, 0.8333, 0.214], ["Si", 0.5, 1.0, 0.214], ["Si", 0.6667, 0.3333, 0.214], ["Si", 0.8333, 0.6667, 0.214], ["Si", 0.8333, 0.1667, 0.214], ["C", 0.1667, 0.6667, 0.2274], ["C", 0.3333, 0.0, 0.2274], ["C", 0.1667, 0.1667, 0.2274], ["C", 0.3333, 0.5, 0.2274], ["C", 0.5, 0.8333, 0.2274], ["C", 0.5, 0.3333, 0.2274], ["C", 0.6667, 0.6667, 0.2274], ["C", 0.8333, 0.0, 0.2274], ["C", 0.6667, 0.1667, 0.2274], ["C", 0.8333, 0.5, 0.2274], ["C", 0.0, 0.8333, 0.2274], ["C", 0.0, 0.3333, 0.2274], ["H", 0.1667, 0.6667, 0.2501], ["H", 0.3333, 0.0, 0.2501], ["H", 0.1667, 0.1667, 0.2501], ["H", 0.3333, 0.5, 0.2501], ["H", 0.5, 0.8333, 0.2501], ["H", 0.5, 0.3333, 0.2501], ["H", 0.6667, 0.6667, 0.2501], ["H", 0.8333, 0.0, 0.2501], ["H", 0.6667, 0.1667, 0.2501], ["H", 0.8333, 0.5, 0.2501], ["H", 0.0, 0.8333, 0.2501], ["H", 0.0, 0.3333, 0.2501], ["O", 0.5068, 0.0027, 0.615], ["B", 0.4195, 0.4934, 0.6429], ["B", 0.7426, 0.4138, 0.8802], ["B", 0.8565, 0.1421, 0.8515], ["N", 0.9769, 0.0253, 0.8037], ["O", 0.9482, 0.0818, 0.8554], ["N", 0.5469, 0.6976, 0.9225], ["O", 0.6931, 0.7085, 0.8666], ["B", 0.3362, 0.5119, 0.8816], ["B", 0.4151, 0.7214, 0.6407], ["O", 0.9683, 0.546, 0.618], ["N", 0.2046, 0.1893, 0.9248], ["N", 0.9326, 0.7503, 0.7384], ["O", 0.625, 0.1765, 0.8164], ["B", 0.9846, 0.0216, 0.835], ["B", 0.2785, 0.4078, 0.6831], ["N", 0.9016, 0.202, 0.7841], ["O", 0.2318, 0.0665, 0.758], ["N", 0.0378, 0.5035, 0.9628], ["B", 0.8394, 0.8024, 0.7378], ["N", 0.7529, 0.8514, 0.7412], ["O", 0.6464, 0.3228, 0.9647], ["B", 0.5933, 0.373, 0.7005], ["O", 0.6639, 0.5017, 0.6855], ["B", 0.6068, 0.1934, 0.6731], ["B", 0.4405, 0.9051, 0.7497], ["B", 0.0522, 0.3863, 0.949], ["N", 0.0405, 0.9205, 0.8367], ["O", 0.6458, 0.8027, 0.9674], ["B", 0.5627, 0.6734, 0.9527], ["N", 0.8336, 0.2835, 0.7359], ["N", 0.4549, 0.9603, 0.8285], ["B", 0.918, 0.3014, 0.808], ["O", 0.0322, 0.8211, 0.7892], ["B", 0.3478, 0.0673, 0.7699], ["O", 0.7097, 0.0369, 0.8455], ["B", 0.7646, 0.6739, 0.8867], ["N", 0.797, 0.7448, 0.9142], ["O", 0.3442, 0.3776, 0.6603], ["O", 0.8304, 0.6967, 0.9643], ["N", 0.8679, 0.4118, 0.8929], ["B", 0.0317, 0.2913, 0.6659], ["O", 0.1741, 0.546, 0.7782], ["N", 0.3698, 0.184, 0.9651], ["B", 0.8961, 0.6052, 0.6331], ["N", 0.994, 0.6073, 0.7609], ["B", 0.5147, 0.2534, 0.9517], ["B", 0.81, 0.5424, 0.6848], ["O", 0.4902, 0.198, 0.6599], ["O", 0.054, 0.1384, 0.7575], ["O", 0.5081, 0.5396, 0.9651], ["B", 0.7488, 0.0607, 0.9043], ["O", 0.018, 0.0352, 0.6158], ["O", 0.6934, 0.8161, 0.6158], ["O", 0.6432, 0.8717, 0.698], ["N", 0.5204, 0.9879, 0.965], ["B", 0.7661, 0.7617, 0.6328], ["B", 0.1264, 0.8678, 0.8459], ["B", 0.3268, 0.1858, 0.9362], ["O", 0.1953, 0.9972, 0.6587], ["O", 0.4123, 0.8298, 0.9232], ["O", 0.1961, 0.14, 0.7014], ["N", 0.6576, 0.1093, 0.6574], ["B", 0.9074, 0.3129, 0.9014], ["B", 0.1985, 0.0767, 0.6798], ["O", 0.7453, 0.9342, 0.9027], ["B", 0.426, 0.8476, 0.9519], ["B", 0.037, 0.5262, 0.779], ["B", 0.4798, 0.2653, 0.8929], ["B", 0.2567, 0.2689, 0.8978], ["B", 0.0636, 0.1665, 0.6289], ["O", 0.1428, 0.3001, 0.6158], ["O", 0.9984, 0.3286, 0.9228], ["N", 0.6599, 0.279, 0.6977], ["B", 0.708, 0.8321, 0.6798], ["O", 0.3803, 0.1093, 0.7978], ["O", 0.3315, 0.6292, 0.8929], ["N", 0.3431, 0.1482, 0.6178], ["N", 0.4678, 0.2333, 0.9225], ["O", 0.8968, 0.5925, 0.6621], ["O", 0.4259, 0.681, 0.7858], ["B", 0.4414, 0.6891, 0.8145], ["O", 0.3431, 0.6987, 0.832], ["O", 0.4774, 0.4864, 0.6174], ["O", 0.9095, 0.2979, 0.661], ["N", 0.1221, 0.3134, 0.9628], ["O", 0.4853, 0.3367, 0.7192], ["N", 0.8061, 0.5696, 0.8819], ["B", 0.662, 0.0762, 0.952], ["B", 0.5656, 0.6437, 0.8522], ["B", 0.6946, 0.7991, 0.9139], ["O", 0.1458, 0.3978, 0.68], ["O", 0.3183, 0.7704, 0.7538], ["O", 0.6739, 0.0935, 0.9231], ["B", 0.3329, 0.8213, 0.8372], ["O", 0.8422, 0.1765, 0.8864], ["O", 0.1189, 0.767, 0.9656], ["B", 0.8656, 0.2413, 0.7585], ["O", 0.3525, 0.7194, 0.9673], ["B", 0.475, 0.0864, 0.8131], ["N", 0.7728, 0.7935, 0.6619], ["O", 0.5693, 0.925, 0.741], ["B", 0.8632, 0.7005, 0.9359], ["O", 0.6165, 0.3089, 0.6171], ["O", 0.0376, 0.0512, 0.9635], ["O", 0.3546, 0.251, 0.8812], ["O", 0.431, 0.0251, 0.7554], ["O", 0.177, 0.879, 0.6165], ["O", 0.4439, 0.5293, 0.864], ["O", 0.5605, 0.6899, 0.8257], ["O", 0.2304, 0.3777, 0.8904], ["N", 0.8265, 0.6769, 0.6192], ["B", 0.0428, 0.6351, 0.9511], ["B", 0.793, 0.3493, 0.7152], ["B", 0.6539, 0.8806, 0.7279], ["N", 0.2076, 0.8126, 0.8488], ["B", 0.5452, 0.9858, 0.6416], ["O", 0.3332, 0.6851, 0.6166], ["B", 0.4857, 0.2229, 0.6313], ["O", 0.4377, 0.6214, 0.6537], ["O", 0.3466, 0.4526, 0.7086], ["O", 0.9151, 0.2723, 0.836], ["B", 0.7979, 0.1909, 0.645], ["B", 0.928, 0.6073, 0.7339], ["O", 0.0324, 0.167, 0.6567], ["N", 0.8644, 0.5087, 0.7115], ["B", 0.9011, 0.5549, 0.9024], ["O", 0.7911, 0.1471, 0.9665], ["B", 0.0187, 0.9162, 0.8057], ["B", 0.4268, 0.7178, 0.9125], ["B", 0.305, 0.6647, 0.7719], ["B", 0.3766, 0.3659, 0.7253], ["B", 0.1136, 0.1833, 0.9494], ["B", 0.1955, 0.1715, 0.7543], ["O", 0.299, 0.3128, 0.7497], ["O", 0.4739, 0.8531, 0.6538], ["O", 0.8252, 0.1646, 0.6176], ["O", 0.944, 0.4356, 0.7994], ["B", 0.6103, 0.0548, 0.8318], ["N", 0.9545, 0.6383, 0.9277], ["B", 0.2372, 0.0087, 0.6304], ["B", 0.9939, 0.7392, 0.7657], ["B", 0.9754, 0.1166, 0.7817], ["O", 0.6022, 0.3095, 0.8766]]}, "structure_after_r2scan": {"lattice_angstrom": [[9.228, 5.328, 0.0], [-9.228, 5.328, 0.0], [0.0, 0.0, 47.061]], "sites_fractional": [["Si", 0.9932, 0.5084, 0.5838], ["Si", 0.1696, 0.8405, 0.5816], ["Si", 0.0033, 0.0042, 0.5809], ["Si", 0.1629, 0.3287, 0.5817], ["Si", 0.3325, 0.6692, 0.5824], ["Si", 0.3359, 0.1637, 0.5816], ["Si", 0.4951, 0.4975, 0.5826], ["Si", 0.673, 0.8293, 0.582], ["Si", 0.5029, 0.998, 0.5809], ["Si", 0.6571, 0.329, 0.5825], ["Si", 0.8301, 0.6663, 0.582], ["Si", 0.8322, 0.1674, 0.5829], ["C", 0.1652, 0.6694, 0.57], ["C", 0.337, 0.9995, 0.5676], ["C", 0.17, 0.167, 0.5678], ["C", 0.3293, 0.4995, 0.5699], ["C", 0.5038, 0.8313, 0.5693], ["C", 0.4964, 0.3334, 0.5686], ["C", 0.663, 0.6615, 0.5683], ["C", 0.8344, 0.0021, 0.569], ["C", 0.6671, 0.1677, 0.569], ["C", 0.8257, 0.4969, 0.5692], ["C", 0.9992, 0.8343, 0.5689], ["C", 0.9982, 0.3383, 0.5707], ["Si", 0.1662, 0.667, 0.5293], ["Si", 0.3339, 0.9998, 0.5282], ["Si", 0.1678, 0.1667, 0.5283], ["Si", 0.3326, 0.4997, 0.5292], ["Si", 0.501, 0.8328, 0.5289], ["Si", 0.4993, 0.3335, 0.5287], ["Si", 0.6657, 0.6651, 0.5287], ["Si", 0.8333, 0.0004, 0.5289], ["Si", 0.6672, 0.1672, 0.5289], ["Si", 0.8313, 0.4988, 0.5291], ["Si", 0.9998, 0.8335, 0.5288], ["Si", 0.9994, 0.3348, 0.5296], ["C", 0.1667, 0.5, 0.5156], ["C", 0.3333, 0.8333, 0.5156], ["C", 0.1667, 1.0, 0.5156], ["C", 0.3333, 0.3333, 0.5156], ["C", 0.5, 0.6667, 0.5156], ["C", 0.5, 0.1667, 0.5156], ["C", 0.6667, 0.5, 0.5156], ["C", 0.8333, 0.8333, 0.5156], ["C", 0.6667, 1.0, 0.5156], ["C", 0.8333, 0.3333, 0.5156], ["C", 0.0, 0.6667, 0.5156], ["C", 0.0, 0.1667, 0.5156], ["Si", 0.1667, 0.5, 0.4753], ["Si", 0.3333, 0.8333, 0.4753], ["Si", 0.1667, 1.0, 0.4753], ["Si", 0.3333, 0.3333, 0.4753], ["Si", 0.5, 0.6667, 0.4753], ["Si", 0.5, 0.1667, 0.4753], ["Si", 0.6667, 0.5, 0.4753], ["Si", 0.8333, 0.8333, 0.4753], ["Si", 0.6667, 1.0, 0.4753], ["Si", 0.8333, 0.3333, 0.4753], ["Si", 0.0, 0.6667, 0.4753], ["Si", 0.0, 0.1667, 0.4753], ["C", 0.1667, 0.6667, 0.4619], ["C", 0.3333, 0.0, 0.4619], ["C", 0.1667, 0.1667, 0.4619], ["C", 0.3333, 0.5, 0.4619], ["C", 0.5, 0.8333, 0.4619], ["C", 0.5, 0.3333, 0.4619], ["C", 0.6667, 0.6667, 0.4619], ["C", 0.8333, 0.0, 0.4619], ["C", 0.6667, 0.1667, 0.4619], ["C", 0.8333, 0.5, 0.4619], ["C", 0.0, 0.8333, 0.4619], ["C", 0.0, 0.3333, 0.4619], ["Si", 0.1667, 0.6667, 0.4218], ["Si", 0.3333, 0.0, 0.4218], ["Si", 0.1667, 0.1667, 0.4218], ["Si", 0.3333, 0.5, 0.4218], ["Si", 0.5, 0.8333, 0.4218], ["Si", 0.5, 0.3333, 0.4218], ["Si", 0.6667, 0.6667, 0.4218], ["Si", 0.8333, 0.0, 0.4218], ["Si", 0.6667, 0.1667, 0.4218], ["Si", 0.8333, 0.5, 0.4218], ["Si", 0.0, 0.8333, 0.4218], ["Si", 0.0, 0.3333, 0.4218], ["C", 1.0, 0.5, 0.4085], ["C", 0.1667, 0.8333, 0.4085], ["C", 0.0, 0.0, 0.4085], ["C", 0.1667, 0.3333, 0.4085], ["C", 0.3333, 0.6667, 0.4085], ["C", 0.3333, 0.1667, 0.4085], ["C", 0.5, 0.5, 0.4085], ["C", 0.6667, 0.8333, 0.4085], ["C", 0.5, 1.0, 0.4085], ["C", 0.6667, 0.3333, 0.4085], ["C", 0.8333, 0.6667, 0.4085], ["C", 0.8333, 0.1667, 0.4085], ["Si", 1.0, 0.5, 0.3683], ["Si", 0.1667, 0.8333, 0.3683], ["Si", 0.0, 0.0, 0.3683], ["Si", 0.1667, 0.3333, 0.3683], ["Si", 0.3333, 0.6667, 0.3683], ["Si", 0.3333, 0.1667, 0.3683], ["Si", 0.5, 0.5, 0.3683], ["Si", 0.6667, 0.8333, 0.3683], ["Si", 0.5, 1.0, 0.3683], ["Si", 0.6667, 0.3333, 0.3683], ["Si", 0.8333, 0.6667, 0.3683], ["Si", 0.8333, 0.1667, 0.3683], ["C", 0.1667, 0.6667, 0.3549], ["C", 0.3333, 0.0, 0.3549], ["C", 0.1667, 0.1667, 0.3549], ["C", 0.3333, 0.5, 0.3549], ["C", 0.5, 0.8333, 0.3549], ["C", 0.5, 0.3333, 0.3549], ["C", 0.6667, 0.6667, 0.3549], ["C", 0.8333, 0.0, 0.3549], ["C", 0.6667, 0.1667, 0.3549], ["C", 0.8333, 0.5, 0.3549], ["C", 0.0, 0.8333, 0.3549], ["C", 0.0, 0.3333, 0.3549], ["H", 0.1667, 0.6667, 0.3322], ["H", 0.3333, 0.0, 0.3322], ["H", 0.1667, 0.1667, 0.3322], ["H", 0.3333, 0.5, 0.3322], ["H", 0.5, 0.8333, 0.3322], ["H", 0.5, 0.3333, 0.3322], ["H", 0.6667, 0.6667, 0.3322], ["H", 0.8333, 0.0, 0.3322], ["H", 0.6667, 0.1667, 0.3322], ["H", 0.8333, 0.5, 0.3322], ["H", 0.0, 0.8333, 0.3322], ["H", 0.0, 0.3333, 0.3322], ["Si", 0.0088, 0.4971, 0.0001], ["Si", 0.1586, 0.82, 0.9994], ["Si", 0.0078, 0.0091, 0.9984], ["Si", 0.1623, 0.3308, 0.9999], ["Si", 0.3367, 0.6747, 0.0016], ["Si", 0.3373, 0.1671, 0.0004], ["Si", 0.501, 0.5045, 0.0004], ["Si", 0.6659, 0.8276, 0.0019], ["Si", 0.5023, 0.9964, 0.0009], ["Si", 0.6658, 0.3336, 0.0001], ["Si", 0.8347, 0.6709, 0.9987], ["Si", 0.8253, 0.1619, 0.0005], ["C", 0.1674, 0.6646, 0.0151], ["C", 0.3299, 0.9929, 0.0118], ["C", 0.1713, 0.1695, 0.0135], ["C", 0.3313, 0.5014, 0.0123], ["C", 0.5041, 0.8339, 0.0155], ["C", 0.5019, 0.337, 0.0135], ["C", 0.6691, 0.6644, 0.0145], ["C", 0.835, 0.9989, 0.0122], ["C", 0.6637, 0.1673, 0.0141], ["C", 0.8377, 0.5018, 0.0109], ["C", 0.0011, 0.8372, 0.0119], ["C", 0.9952, 0.3274, 0.0137], ["Si", 0.1668, 0.6664, 0.0541], ["Si", 0.332, 0.9977, 0.0529], ["Si", 0.1675, 0.1671, 0.0534], ["Si", 0.3326, 0.5, 0.0532], ["Si", 0.5006, 0.8334, 0.0544], ["Si", 0.5005, 0.3345, 0.0535], ["Si", 0.6673, 0.6659, 0.0539], ["Si", 0.834, 0.9997, 0.0531], ["Si", 0.6659, 0.1668, 0.0538], ["Si", 0.834, 0.5004, 0.0526], ["Si", 0.0002, 0.8345, 0.0528], ["Si", 0.9987, 0.3323, 0.0536], ["C", 0.1667, 0.5, 0.0668], ["C", 0.3333, 0.8333, 0.0668], ["C", 0.1667, 1.0, 0.0668], ["C", 0.3333, 0.3333, 0.0668], ["C", 0.5, 0.6667, 0.0668], ["C", 0.5, 0.1667, 0.0668], ["C", 0.6667, 0.5, 0.0668], ["C", 0.8333, 0.8333, 0.0668], ["C", 0.6667, 1.0, 0.0668], ["C", 0.8333, 0.3333, 0.0668], ["C", 0.0, 0.6667, 0.0668], ["C", 0.0, 0.1667, 0.0668], ["Si", 0.1667, 0.5, 0.107], ["Si", 0.3333, 0.8333, 0.107], ["Si", 0.1667, 1.0, 0.107], ["Si", 0.3333, 0.3333, 0.107], ["Si", 0.5, 0.6667, 0.107], ["Si", 0.5, 0.1667, 0.107], ["Si", 0.6667, 0.5, 0.107], ["Si", 0.8333, 0.8333, 0.107], ["Si", 0.6667, 1.0, 0.107], ["Si", 0.8333, 0.3333, 0.107], ["Si", 0.0, 0.6667, 0.107], ["Si", 0.0, 0.1667, 0.107], ["C", 0.1667, 0.6667, 0.1204], ["C", 0.3333, 0.0, 0.1204], ["C", 0.1667, 0.1667, 0.1204], ["C", 0.3333, 0.5, 0.1204], ["C", 0.5, 0.8333, 0.1204], ["C", 0.5, 0.3333, 0.1204], ["C", 0.6667, 0.6667, 0.1204], ["C", 0.8333, 0.0, 0.1204], ["C", 0.6667, 0.1667, 0.1204], ["C", 0.8333, 0.5, 0.1204], ["C", 0.0, 0.8333, 0.1204], ["C", 0.0, 0.3333, 0.1204], ["Si", 0.1667, 0.6667, 0.1605], ["Si", 0.3333, 0.0, 0.1605], ["Si", 0.1667, 0.1667, 0.1605], ["Si", 0.3333, 0.5, 0.1605], ["Si", 0.5, 0.8333, 0.1605], ["Si", 0.5, 0.3333, 0.1605], ["Si", 0.6667, 0.6667, 0.1605], ["Si", 0.8333, 0.0, 0.1605], ["Si", 0.6667, 0.1667, 0.1605], ["Si", 0.8333, 0.5, 0.1605], ["Si", 0.0, 0.8333, 0.1605], ["Si", 0.0, 0.3333, 0.1605], ["C", 1.0, 0.5, 0.1738], ["C", 0.1667, 0.8333, 0.1738], ["C", 0.0, 0.0, 0.1738], ["C", 0.1667, 0.3333, 0.1738], ["C", 0.3333, 0.6667, 0.1738], ["C", 0.3333, 0.1667, 0.1738], ["C", 0.5, 0.5, 0.1738], ["C", 0.6667, 0.8333, 0.1738], ["C", 0.5, 1.0, 0.1738], ["C", 0.6667, 0.3333, 0.1738], ["C", 0.8333, 0.6667, 0.1738], ["C", 0.8333, 0.1667, 0.1738], ["Si", 1.0, 0.5, 0.214], ["Si", 0.1667, 0.8333, 0.214], ["Si", 0.0, 0.0, 0.214], ["Si", 0.1667, 0.3333, 0.214], ["Si", 0.3333, 0.6667, 0.214], ["Si", 0.3333, 0.1667, 0.214], ["Si", 0.5, 0.5, 0.214], ["Si", 0.6667, 0.8333, 0.214], ["Si", 0.5, 1.0, 0.214], ["Si", 0.6667, 0.3333, 0.214], ["Si", 0.8333, 0.6667, 0.214], ["Si", 0.8333, 0.1667, 0.214], ["C", 0.1667, 0.6667, 0.2274], ["C", 0.3333, 0.0, 0.2274], ["C", 0.1667, 0.1667, 0.2274], ["C", 0.3333, 0.5, 0.2274], ["C", 0.5, 0.8333, 0.2274], ["C", 0.5, 0.3333, 0.2274], ["C", 0.6667, 0.6667, 0.2274], ["C", 0.8333, 0.0, 0.2274], ["C", 0.6667, 0.1667, 0.2274], ["C", 0.8333, 0.5, 0.2274], ["C", 0.0, 0.8333, 0.2274], ["C", 0.0, 0.3333, 0.2274], ["H", 0.1667, 0.6667, 0.2501], ["H", 0.3333, 0.0, 0.2501], ["H", 0.1667, 0.1667, 0.2501], ["H", 0.3333, 0.5, 0.2501], ["H", 0.5, 0.8333, 0.2501], ["H", 0.5, 0.3333, 0.2501], ["H", 0.6667, 0.6667, 0.2501], ["H", 0.8333, 0.0, 0.2501], ["H", 0.6667, 0.1667, 0.2501], ["H", 0.8333, 0.5, 0.2501], ["H", 0.0, 0.8333, 0.2501], ["H", 0.0, 0.3333, 0.2501], ["O", 0.5122, 0.999, 0.6153], ["B", 0.424, 0.489, 0.643], ["B", 0.7419, 0.392, 0.8815], ["B", 0.8901, 0.1079, 0.8408], ["N", 0.0148, 0.0026, 0.8001], ["O", 0.976, 0.0546, 0.8512], ["N", 0.5517, 0.6901, 0.9226], ["O", 0.7087, 0.695, 0.8654], ["B", 0.3544, 0.5094, 0.88], ["B", 0.4153, 0.7168, 0.6409], ["O", 0.9728, 0.5422, 0.6173], ["N", 0.2071, 0.1865, 0.9246], ["N", 0.9854, 0.7455, 0.7343], ["O", 0.6599, 0.1625, 0.814], ["B", 0.0206, 0.9968, 0.8314], ["B", 0.2936, 0.3958, 0.6848], ["N", 0.936, 0.1715, 0.7766], ["O", 0.2867, 0.0605, 0.7517], ["N", 0.0458, 0.5015, 0.9638], ["B", 0.8911, 0.7968, 0.7335], ["N", 0.8009, 0.8411, 0.7366], ["O", 0.6479, 0.321, 0.9648], ["B", 0.6182, 0.3674, 0.7018], ["O", 0.6877, 0.4941, 0.6863], ["B", 0.6191, 0.1847, 0.6733], ["B", 0.4809, 0.8854, 0.7508], ["B", 0.0659, 0.389, 0.9496], ["N", 0.0781, 0.8987, 0.8334], ["O", 0.647, 0.7987, 0.9674], ["B", 0.5658, 0.6687, 0.9527], ["N", 0.8739, 0.265, 0.729], ["N", 0.4878, 0.9452, 0.8253], ["B", 0.9505, 0.2713, 0.7997], ["O", 0.09, 0.8134, 0.7851], ["B", 0.3935, 0.0576, 0.7663], ["O", 0.7432, 0.0151, 0.8406], ["B", 0.772, 0.6583, 0.8866], ["N", 0.8005, 0.7309, 0.9139], ["O", 0.3566, 0.3733, 0.6605], ["O", 0.8321, 0.691, 0.9643], ["N", 0.8635, 0.3876, 0.8951], ["B", 0.0447, 0.2787, 0.6679], ["O", 0.2037, 0.5167, 0.7729], ["N", 0.3713, 0.1821, 0.9651], ["B", 0.9051, 0.6057, 0.6327], ["N", 0.0338, 0.5935, 0.7569], ["B", 0.5164, 0.2501, 0.9516], ["B", 0.8332, 0.5367, 0.6844], ["O", 0.5016, 0.1895, 0.6602], ["O", 0.0818, 0.0908, 0.7524], ["O", 0.5094, 0.5352, 0.9655], ["B", 0.7629, 0.0467, 0.9043], ["O", 0.0238, 0.0299, 0.6155], ["O", 0.698, 0.8139, 0.6158], ["O", 0.6211, 0.8079, 0.7018], ["N", 0.5209, 0.9829, 0.9643], ["B", 0.7681, 0.755, 0.6328], ["B", 0.1629, 0.8461, 0.8436], ["B", 0.3287, 0.1831, 0.9362], ["O", 0.2093, 0.9856, 0.6591], ["O", 0.4106, 0.817, 0.9229], ["O", 0.227, 0.1424, 0.7007], ["N", 0.6694, 0.1018, 0.6571], ["B", 0.9194, 0.2999, 0.903], ["B", 0.2225, 0.0714, 0.6799], ["O", 0.7459, 0.9146, 0.8993], ["B", 0.427, 0.8411, 0.9515], ["B", 0.0687, 0.5019, 0.7734], ["B", 0.4803, 0.2528, 0.8926], ["B", 0.2626, 0.2642, 0.8974], ["B", 0.072, 0.1606, 0.6291], ["O", 0.147, 0.2953, 0.616], ["O", 0.0265, 0.3442, 0.9226], ["N", 0.6765, 0.2678, 0.6979], ["B", 0.6936, 0.7917, 0.6812], ["O", 0.418, 0.0987, 0.7944], ["O", 0.353, 0.6317, 0.8896], ["N", 0.3499, 0.1433, 0.6184], ["N", 0.4698, 0.2303, 0.9226], ["O", 0.9167, 0.6006, 0.6615], ["O", 0.4533, 0.641, 0.7815], ["B", 0.4702, 0.6618, 0.81], ["O", 0.374, 0.6825, 0.8259], ["O", 0.4825, 0.4855, 0.6173], ["O", 0.9235, 0.2865, 0.662], ["N", 0.1294, 0.3112, 0.9636], ["O", 0.5155, 0.337, 0.7216], ["N", 0.8056, 0.5475, 0.8833], ["B", 0.6634, 0.0668, 0.9512], ["B", 0.5839, 0.6259, 0.8504], ["B", 0.6984, 0.7856, 0.9127], ["O", 0.1573, 0.3794, 0.6833], ["O", 0.3538, 0.7538, 0.7533], ["O", 0.6738, 0.0651, 0.9227], ["B", 0.3667, 0.8037, 0.8334], ["O", 0.87, 0.1642, 0.8908], ["O", 0.1199, 0.7639, 0.9657], ["B", 0.9049, 0.2147, 0.7506], ["O", 0.3533, 0.7148, 0.9675], ["B", 0.5093, 0.073, 0.8103], ["N", 0.7697, 0.7774, 0.6618], ["O", 0.6121, 0.8975, 0.7468], ["B", 0.8649, 0.6891, 0.9359], ["O", 0.622, 0.3067, 0.6172], ["O", 0.0411, 0.0486, 0.9637], ["O", 0.3544, 0.2365, 0.8808], ["O", 0.4768, 0.0094, 0.7538], ["O", 0.1809, 0.874, 0.616], ["O", 0.4595, 0.5187, 0.8626], ["O", 0.5853, 0.6619, 0.8227], ["O", 0.2462, 0.3787, 0.8899], ["N", 0.8313, 0.6733, 0.6188], ["B", 0.0463, 0.6292, 0.9517], ["B", 0.8205, 0.3354, 0.712], ["B", 0.6787, 0.8478, 0.7294], ["N", 0.2434, 0.7904, 0.8471], ["B", 0.5536, 0.9807, 0.6415], ["O", 0.3335, 0.6832, 0.6168], ["B", 0.4933, 0.2178, 0.6319], ["O", 0.4351, 0.6144, 0.6535], ["O", 0.3726, 0.4455, 0.709], ["O", 0.9533, 0.2389, 0.8275], ["B", 0.8112, 0.1835, 0.6455], ["B", 0.9668, 0.5959, 0.7305], ["O", 0.047, 0.1578, 0.6572], ["N", 0.8928, 0.4954, 0.7089], ["B", 0.8975, 0.5318, 0.9041], ["O", 0.7924, 0.1443, 0.9661], ["B", 0.0645, 0.899, 0.8022], ["B", 0.4347, 0.7125, 0.9115], ["B", 0.3357, 0.6365, 0.7683], ["B", 0.4022, 0.3604, 0.7264], ["B", 0.1188, 0.1817, 0.9496], ["B", 0.2291, 0.1495, 0.7503], ["O", 0.3156, 0.2972, 0.7495], ["O", 0.4787, 0.8489, 0.6541], ["O", 0.8371, 0.163, 0.6176], ["O", 0.9699, 0.4029, 0.7919], ["B", 0.6419, 0.0374, 0.8282], ["N", 0.9544, 0.6239, 0.9285], ["B", 0.2458, 0.002, 0.6305], ["B", 0.0463, 0.7312, 0.7614], ["B", 0.007, 0.0836, 0.7765], ["O", 0.6015, 0.2896, 0.8764]]}, "definitions": "The barrier for holes is the channel's valence edge less the insulator's, and that for electrons is the insulator's conduction edge less the channel's. By our own rule, the glass's valence edge passes over one filled level for every 20 anions, which in oxides usually puts it 0.2 to 0.7 eV under the highest, and with nitrogen can put it further. Its conduction edge passes over up to as many empty levels that are spread over fewer than ten atoms.", "run_times": ["r²SCAN and HSE06 on the channel's crystal (8 atoms): 8 s on 16 vCPUs (Intel Xeon).", "melt, quench and vibrations of the glass with PET-MAD, 6 runs (136 atoms): 3,403 to 3,578 s each on 4 vCPUs (AMD EPYC).", "r²SCAN relaxation of the glass in the DFT code, 6 runs (136 atoms): 225 to 454 s each on 16 vCPUs (AMD EPYC).", "levels of the glass in the DFT code, once with HSE06 and twice with dielectric-dependent PBE0, 6 runs (136 atoms): 219 to 426 s each on 16 vCPUs (AMD EPYC, Intel Xeon).", "melt and quench of the insulator on the channel with PET-MAD, 10 runs (312 atoms): 802 to 2,754 s each on 16 vCPUs (AMD EPYC, Intel Xeon).", "r²SCAN relaxation of the stack in the DFT code, 10 runs (408 atoms): 180 to 572 s each on 16 vCPUs (Intel Xeon)."]}